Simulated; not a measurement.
{"formula": "Y4RuIn3", "space_group": "P4/mmm", "property": "magnetic moments under pressure", "method": {"name": "r²SCAN, from cells of slightly less and more volume with the shape and atoms relaxed, at 0 K", "program": "dft", "known_error": "In our tests of r²SCAN on three strongly magnetic metals, the net moment's fall with pressure was within 12% of the measured one in two of them, but three times too small in YFe₂, and in 29 crystals whose d ln m/d ln V was 1 or more, another meta-GGA found no magnetic order in half, and typically differed by a factor of two in the rest."}, "caution": "Some of these results are doubtful; see the notes after them.", "values": {"log_moment_slope_with_log_volume": null, "hydrostatic_bulk_modulus_GPa": null}, "structure": {"cell": {"a": 3.54, "c": 15.78}, "sites": [["Y", "2g", 0, 0, 0.1019], ["Y", "2g", 0, 0, 0.3668], ["Ru", "1c", 0.5, 0.5, 0], ["In", "1d", 0.5, 0.5, 0.5], ["In", "2h", 0.5, 0.5, 0.2361]], "relaxed_in": "r²SCAN", "starting_structure": "a calculated one from the Alexandria database"}, "ground_state": {"method": "r²SCAN", "program": "dft", "energy_above_hull_meV_per_atom": 15, "magnetic_order": "ferromagnetic", "kind_of_order_is_decided_in_this_method": false}, "notes_on_the_results": {"notes": ["Under pressure the cell's shape doesn't follow smoothly, so the numbers that follow may be far off, and don't count as results. With 2% less and more volume (steps of 0.02 in ln V), and the shape and atoms relaxed, in the same magnetic order, the pressure changes by +1.47 and −1.32 GPa, which is a bulk modulus of 69.7 GPa. Each 1% of volume changes a by 0.11% and c by 0.77%. The integral of the spin density's size, which is 0.07 μB per atom, changes by −11.64% when squeezed and by +8.92% when stretched, so d ln m/d ln V is 5.14. The net moment changes by −0.059 and +0.037 μB per formula unit.", "The remaining notes are on the crystal's structure and ground state.", "The magnetic order is undecided, since the lowest states are too close to rank with confidence. DFT often gives a metal weak moments that the real one lacks, so this one's may not be real."]}, "run_times": {"this_property": ["r²SCAN relaxation in a fixed cell, 7 runs (8 atoms, 484 k-points, spin-polarised): from 16 s (1 step) to 36 s (4 steps) on 16 vCPUs, summing to 3.0 min."]}}